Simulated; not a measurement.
{"title": "Selective deposition: a molecule's loss from a full layer of hexyne [3-hexyne] on wurtzite CoO(0001) with 5.7 bridging OH per nm² (a model of cobalt's native oxide), by heat", "notation": "A star marks what is bound to the surface. Where an atom or a bond is called the face's, it may be the layer's.", "scope": "Only a few sorts of loss were searched, and “the by-product” is whatever leaves the layer. The molecule's going back as it came isn't among them. A step that takes a proton of the face's was tried only for a molecule with one nearby. No other isomer of what leaves was searched.", "series": [{"series": "Selective deposition: a molecule's loss from a layer of hexyne [3-hexyne] on each surface, by heat", "what_changes": "the surface"}, {"series": "Selective deposition: a molecule's loss from a layer of each inhibitor on wurtzite CoO(0001) with 5.7 bridging OH per nm² (a model of cobalt's native oxide), by heat", "what_changes": "the inhibitor"}], "method": {"slab": "The slab was cut from the bulk crystal, with 3 bilayers, an OH across each pair of top Co, and H on half of its back's O, so that every Co is Co(II) with four bonds. The whole slab was relaxed, and its lowest bilayer then held. An anneal with a learned potential moved half of the OH to other pairs, which r²SCAN+rVV10 found lower. Its moments are opposed, in the lowest collinear order that a search found, and its lattice is kept hexagonal. It carries a layer of C₆H₁₁ from hexyne, held by C–O and C–Co bonds, in place of some of the face's H (hexyne + H* → C₆H₁₁*), with 4 in the cell, or 2.8 per nm². Learned potentials proposed that packing, and it's full by our own criterion. For each sort of loss up to three molecules were tried, from the half that the potential finds better held (or the nearest pairs, for a disulfide), and the easiest is given. A weaker one may go sooner, and the last ones later. For this record DFT relaxed all but the 40 held atoms of the slab's 184 (Co₄₈C₂₄H₅₆O₅₆), in a periodic cell of 12.74 by 12.74 Å at 120° (1.40 nm²) that is 30 Å high.", "dft": "Plane-wave PAW DFT in our DFT code, with a cutoff of 540 eV (around which the plane waves fade out), the Γ point alone, Gaussian smearing of 0.01 eV and a dipole correction. Each gas is one molecule in a box, at the same cutoff. Structures were converged on r²SCAN+rVV10's own forces, to 0.03 eV/Å unless a doubt says otherwise, by our optimiser, in which a learned potential only chooses the next point. Each energy is then a single point with a search for lower electronic states, magnetic ones included. That search keeps the slab's magnetic order. The values in HSE06-D3(BJ), optB88-vdW and rev-vdW-DF2 are such single points on r²SCAN+rVV10's structures, and not those methods' own minima or saddles. ωB97M-V was run only where r²SCAN+rVV10 gives the slab a gap of over 1.2 eV in all the states concerned.", "search_for_reactions": "The sorts of reaction were chosen by rule, from the molecule's groups and the face's sites. Each was searched with the potential PET-MAD (PET-MAD-S 1.6, learned from r²SCAN without spin), with D3(BJ) added, from many conformers at a few sites of each kind, by climbing from half-made bonds and by driving them. DFT followed the likeliest paths of the likeliest sorts, going by their tops and by how firmly their products are held. A product is its own path's, and a lower one may lie at another site. A saddle has a negative curvature in DFT, and was followed down on both sides. No barrier was searched for between the layer and a path's own start. A lower path, or another reaction altogether, may exist.", "states": "All of these are r²SCAN+rVV10's, unless a key names another method. An atom's number is its place in the cell, and a bonded neighbour is any atom within about 1.3 times the sum of the covalent radii, which at a saddle can be a mere contact. Energies count from the surface before the step, with any arriving gas far away. An imaginary wavenumber is from DFT's curvature along a direction that the optimiser's model gave, so its size is a lower limit. Atoms' moments are Hirshfeld's. A slab's gap and edges are those of the whole thin slab at its k-points, surface states and underside included, so they aren't the material's own. Where a molecule has no bound empty level, its LUMO is a state of its box. The dipole is the whole cell's, and is positive where its positive end is on top. Lists of vibrations hold the other atoms still, and so can give a smaller imaginary one. Positions are those of the molecule and the atoms that hold it, with the vacuum along +z."}, "known_errors": ["This method's transition states missed our check against measurements: r²SCAN+rVV10 put 18 of 19, mostly of small molecules on silicon and metals, lower against the gas than experiments do, and was off by 0.38 eV on average (76% of their mean size, or 3.7 decades in a rate at 250 °C), and rev-vdW-DF2 by 0.30 eV (59%). A second check judged r²SCAN+rVV10's mean errors by pass marks that we fixed beforehand. Its measurements are mostly of small molecules, and its desorptions mostly of weakly bound ones, near 200 K. The 55 free-energy barriers to desorption from metals were 22% off, mostly too high, which passes, but is no better than guessing one value for all (rev-vdW-DF2 was 30% off, mostly too low, and misses). Without Au and Ag r²SCAN+rVV10's error is 32%, which would miss. The 31 on bare oxides and graphite were 18% off, which passes (rev-vdW-DF2 was 29% off, and misses). The 20 prefactors of desorption were 1.5 decades off, mostly too high, which only just passes, but is no better than guessing one value for all. The 16 free-energy barriers to a first reaction on metals were 26% off, mostly too low, which misses (rev-vdW-DF2 was 26% off, mostly too low, and misses). The 14 free-energy barriers to a layer's decomposition on metals were 51% off, mostly too high, which misses, and is no better than guessing one value for all (rev-vdW-DF2 was 50% off, and misses). The worst was four times too high, in a perfect layer that left its fragments no free site, and 3 more layers gave no value. The 10 chances that a precursor reacts at a collision were 4.2 decades off, too high in 8, which misses, and is no better than guessing one value for all (rev-vdW-DF2 was 4.0 decades off, too high in 8, and misses). About half of those references are our estimates from the dose that saturates a face, whereas the calculation is for its best site. The 12 chances that H₂ or CH₄ reacts at a collision with a metal were 1.6 decades off, too high in 12, which passes (rev-vdW-DF2 was 1.0 decades off, too high in 10, and passes). The 43 full layers' densities were 27% off, which misses. On metals the outcome was right for 42 of 43 molecules that react on heating, and 18 of 27 that leave whole, which misses. Another 5 of its slowest cases hadn't ended. No rate was checked for a precursor of Mo, Ru or Hf, on a native oxide, or for any precursor on a layer.", "Four cases with cobalt's spin, three of them on its oxide, were repeated in VASP as r²SCAN+rVV10 single points. Of their 14 energies, 12 agree within 0.03 eV (by 1% of their mean size, on average). The other two are 0.4 and 1.1 eV higher in VASP (32% and 24%), which kept another spin in the first, and probably another electronic state in the second. Two repeats on the metal didn't finish.", "Outside the rates, energies are electronic ones, extrapolated to no smearing, with no zero-point, thermal or entropy terms and no spin–orbit coupling. They hold for this slab and coverage, and the slab's size wasn't varied for this case.", "The layer is one small, perfect patch, and its neighbours' rearranging adds noise to every energy. A molecule beside a gap, a step or an earlier loss may go much sooner. One that has made further bonds to the face or to its neighbours, which this layer leaves out, may go much later.", "These are calculated steps on ideal slabs, and no forecast of whether or where a film grows, even where the methods agree. A rule that we built on such steps called 22 of 50 published cases of selective deposition rightly (44%), where always saying “no selectivity” gets 25.", "On the cobalt oxide, rev-vdW-DF2 and optB88-vdW nearly close the slab's gap (to 0.1 and 0.2 eV, against 0.9 in r²SCAN+rVV10 and 2.6 in HSE06-D3(BJ)), so their values there deserve less trust. For two layers' loss by heat they put the products 0.4 to 1.1 eV (18 to 36%) below r²SCAN+rVV10's, where HSE06-D3(BJ) put them 0.3 eV above."], "doubts": ["A real native oxide is disordered, has the metal beneath it, and is closer to Co(OH)₂ and rock-salt CoO, whose Co has six bonds. Wurtzite stands in for those because a rock-salt slab had several orbital states within about 0.1 eV, between which repeated runs differed. No Hubbard U is applied to Co.", "The C₆H₁₂O that leaves is the enol. The ketone wasn't searched, and may leave sooner."], "reactions": [{"sort": "leaving with a proton of the face's", "equation": "C₆H₁₁O* + H* → C₆H₁₂O", "reacting_bonds": {"where_the_path's_search_began": "with the proton of an OH bonded to two Co, for the first molecule that was tried", "bonds_to_form": ["H115–O116"], "bonds_to_break": ["O114–H115"], "bonds_free_to_break_or_stay": ["C137–Co92", "O116–Co96"]}, "outcome": "One saddle was found on the path.", "doubts": ["Some of these results are doubtful; see the notes after them."], "values": [{"quantity": "energy of the highest saddle, from the surface before it", "eV": {"r²SCAN+rVV10": 1.92, "HSE06-D3(BJ)": 2.09, "optB88-vdW": 1.6, "rev-vdW-DF2": 1.56}, "agreement": "The slab's 4 methods with dispersion agree on the sign, and span 0.53 eV, or 28% of r²SCAN+rVV10's value."}, {"quantity": "reaction energy with all the products on the surface, from the surface before it", "eV": {"r²SCAN+rVV10": 1.83, "HSE06-D3(BJ)": 2.01, "optB88-vdW": 1.52, "rev-vdW-DF2": 1.46}, "agreement": "The slab's 4 methods with dispersion agree on the sign, and span 0.55 eV, or 30% of r²SCAN+rVV10's value."}, {"quantity": "reaction energy with the by-product in the gas, from the surface before it", "eV": {"r²SCAN+rVV10": 2.73, "HSE06-D3(BJ)": 2.81, "optB88-vdW": 2.41, "rev-vdW-DF2": 2.03}, "agreement": "The slab's 4 methods with dispersion agree on the sign, and span 0.78 eV, or 29% of r²SCAN+rVV10's value."}, {"quantity": "desorption energy of the by-product, which includes the surface's relaxation afterwards, with no barrier searched for", "eV": {"r²SCAN+rVV10": 0.9, "HSE06-D3(BJ)": 0.8, "optB88-vdW": 0.89, "rev-vdW-DF2": 0.57}, "agreement": "The slab's 4 methods with dispersion agree on the sign, and span 0.33 eV, or 37% of r²SCAN+rVV10's value."}], "states": [{"state": "the path's start", "is": "a minimum", "energy_eV": 0.0, "lengths_Å": {"H115–O116": 1.92, "O114–H115": 0.97, "C137–Co92": 2.14, "O116–Co96": 1.98}}, {"state": "the saddle", "is": "a saddle", "energy_eV": 1.92, "lengths_Å": {"H115–O116": 0.97, "O114–H115": 2.97, "C137–Co92": 2.55, "O116–Co96": 2.17}, "angles_deg": {"O114–H115–O116": 72, "Co96–O116–H115": 113}, "imaginary_wavenumber_per_cm": 203, "bonded_neighbours_Å": {"Co92": "O76 1.89, O73 1.89, O72 1.91", "Co96": "O80 1.99, O76 2.01, O77 2.05, O114 2.09, O116 2.17", "O114": "Co95 1.89, Co91 1.91, Co96 2.09", "H115": "O116 0.97", "O116": "H115 0.97, C138 1.39, Co96 2.17", "C137": "H134 1.10, C138 1.34, C136 1.50"}, "bader_charges_e": {"Co92": 1.19, "Co96": 1.32, "O114": -1.18, "H115": 0.6, "O116": -1.19, "C137": -0.06}, "moments_muB": {"cell": 0.0, "Co88": 2.58, "Co85": -2.58, "Co96": -2.56, "Co93": 2.54}, "gap_eV": {"r²SCAN+rVV10": 0.86, "HSE06-D3(BJ)": 2.43}, "dipole_e_Å": -0.18}, {"state": "the path's end", "is": "a minimum", "energy_eV": 1.83, "lengths_Å": {"H115–O116": 0.97, "O114–H115": 3.75, "C137–Co92": 2.46, "O116–Co96": 2.24}, "bonded_neighbours_Å": {"Co92": "O76 1.90, O73 1.90, O72 1.92", "Co96": "O80 1.99, O76 2.02, O114 2.03, O77 2.07", "O114": "Co95 1.90, Co91 1.92, Co96 2.03", "H115": "O116 0.97", "O116": "H115 0.97, C138 1.37", "C137": "H134 1.10, C138 1.35, C136 1.50"}, "bader_charges_e": {"Co92": 1.2, "Co96": 1.32, "O114": -1.18, "H115": 0.59, "O116": -1.19, "C137": -0.09}, "moments_muB": {"cell": 0.0, "Co88": 2.58, "Co85": -2.58, "Co96": -2.57, "Co93": 2.54}, "gap_eV": {"r²SCAN+rVV10": 0.87, "HSE06-D3(BJ)": 2.47}, "dipole_e_Å": -0.25, "other_bonds_since_the_reactants": "Co96–O114 formed"}, {"state": "the surface after the step", "is": "a minimum", "bonded_neighbours_Å": {"Co92": "O72 1.83, O73 1.86, O76 1.86", "Co96": "O114 1.93, O80 1.99, O76 2.00, O77 2.02", "O114": "Co91 1.93, Co96 1.93, Co95 1.93"}, "bader_charges_e": {"Co92": 1.13, "Co96": 1.25, "O114": -1.18}, "moments_muB": {"cell": 0.0, "Co88": 2.59, "Co85": -2.58, "Co93": 2.56, "Co87": -2.54}, "gap_eV": {"r²SCAN+rVV10": 0.92, "HSE06-D3(BJ)": 2.56}, "band_edges_from_the_vacuum_eV": {"r²SCAN+rVV10": {"highest_filled": -3.99, "lowest_empty": -3.08}, "HSE06-D3(BJ)": {"highest_filled": -5.04, "lowest_empty": -2.48}}, "dipole_e_Å": -0.59, "other_bonds_since_the_reactants": "Co96–O114 formed"}, {"state": "the leaving gas", "is": "a molecule of C₆H₁₂O", "lengths_Å": {"H115–O116": 0.96}, "bonded_neighbours_Å": {"H115": "O116 0.96", "O116": "H115 0.96, C138 1.37", "C137": "H134 1.09, C138 1.34, C136 1.50"}, "bader_charges_e": {"H115": 0.57, "O116": -1.15, "C137": -0.02}, "homo_lumo_gap_eV": {"r²SCAN+rVV10": 5.0, "HSE06-D3(BJ)": 5.31}}], "vibrations_at_its_top": {"method": "r²SCAN+rVV10, harmonic, with imaginary wavenumbers written as negative", "moving_atoms": "C6H12O2", "zero_point_energy_less_the_reactants_eV": -0.02, "wavenumbers_per_cm": [3703, 3117, 3115, 3107, 3103, 3080, 3076, 3049, 3046, 3027, 3012, 2999, 1678, 1501, 1493, 1491, 1484, 1477, 1462, 1399, 1389, 1352, 1327, 1298, 1287, 1268, 1234, 1186, 1127, 1077, 1071, 1049, 1026, 977, 912, 827, 792, 791, 756, 607, 556, 487, 464, 451, 431, 337, 328, 305, 248, 232, 202, 175, 140, 121, 107, 87, 82, 76, 59, -204]}, "positions_Å": {"the saddle": "O72 -0.10 9.10 12.40; O73 1.62 11.72 12.05; O76 3.12 9.12 12.10; O77 4.72 11.97 12.45; O80 6.42 9.33 12.23; Co91 3.43 7.33 12.83; Co92 1.57 9.97 12.75; Co95 6.19 7.46 12.87; Co96 4.70 9.99 12.99; O114 4.76 8.12 13.93; H115 5.01 10.56 15.61; O116 4.26 10.68 15.00; H134 2.40 9.01 14.53; C135 0.88 8.76 17.18; C136 0.78 9.65 15.95; C137 2.09 9.78 15.24; C138 3.06 10.59 15.69; C139 3.01 11.45 16.91; C140 4.03 10.98 17.96; H141 1.66 9.12 17.86; H142 1.14 7.74 16.89; H143 -0.06 8.72 17.73; H144 0.41 10.64 16.23; H145 0.03 9.24 15.27; H146 3.22 12.48 16.62; H147 2.01 11.42 17.33; H148 3.96 11.60 18.86; H149 5.06 11.06 17.61; H150 3.85 9.95 18.25", "the surface after the step": "O72 -0.19 9.02 12.36; O73 1.65 11.75 12.00; O76 3.05 9.24 12.12; O77 4.74 11.93 12.52; O80 6.46 9.37 12.18; Co91 3.37 7.45 12.88; Co92 1.37 9.97 12.45; Co95 6.19 7.53 12.87; Co96 4.72 9.96 12.94; O114 4.76 8.29 13.92"}, "notes_on_the_results": {"doubts": ["At the saddle none of the step's own bonds is clearly forming or breaking: each is either well beyond a bond's length or little changed by the unstable mode, in which H115 moves most. So it's either a very loose saddle or that of another motion on the way, such as a group's turning. Values that rest on it are this path's, and a better path may lie lower."]}}], "rates": {"about": "Rates are by transition-state theory, from each named method's energies on r²SCAN+rVV10's structures, with a value for each temperature. The spread is the range of the methods' logarithms. rev-vdW-DF2 and optB88-vdW are close kin, so their agreement shows little. Gases are ideal, with their translation, rigid rotation, symmetry number and spin. Calculated vibrations are r²SCAN+rVV10's harmonic ones, of the whole molecule and of the surface's light atoms that it engages. A small imaginary one counts as real, and any under 50 cm⁻¹ is raised to that. Every site is taken to cover 0.2 nm², to match the calculated one, to ignore its neighbours and to trap each molecule that strikes it while it's empty. Desorption follows from that by detailed balance. “At once” marks a constant over kT/h, about 10¹³ s⁻¹, where this theory fails and no spread is given. A reaction's rate is how fast an unreacted site is converted for good, if that were its only reaction. A layer's group that leaves as a molecule counts as lost only once it's in the gas. Tunnelling, other conformers and a weakly bound molecule's free gliding are left out, so the spread isn't the whole error. These are single steps on an ideal face, and not rates of growth.", "celsius": [150, 250, 350, 450], "reactions": [{"equation": "C₆H₁₁O* + H* → C₆H₁₂O", "vibrations": "calculated", "over_its_transition_state": {"log10_prefactor_per_second_at_250_C": 13.8, "arrhenius_activation_energy_eV_at_250_C": {"r²SCAN+rVV10": 1.93, "rev-vdW-DF2": 1.57, "optB88-vdW": 1.61, "HSE06-D3(BJ)": 2.1}, "log10_rate_constant_per_second": {"r²SCAN+rVV10": [-9.2, -4.8, -1.8, 0.4], "rev-vdW-DF2": [-4.9, -1.3, 1.1, 2.9], "optB88-vdW": [-5.4, -1.7, 0.8, 2.6], "HSE06-D3(BJ)": [-11.2, -6.4, -3.2, -0.8], "spread": [6.3, 5.1, 4.3, 3.7]}}, "log10_reverse_rate_constant_per_second": {"r²SCAN+rVV10": [11.6, 11.8, 11.9, 12.0], "rev-vdW-DF2": [11.5, 11.7, 11.9, 12.0], "optB88-vdW": [11.7, 11.9, 12.0, 12.0], "HSE06-D3(BJ)": [11.7, 11.8, 12.0, 12.0], "spread": [0.2, 0.2, 0.1, 0.0]}, "desorption_of_its_by_product": {"log10_prefactor_per_second_at_250_C": 18.3, "arrhenius_activation_energy_eV_at_250_C": {"r²SCAN+rVV10": 0.8, "optB88-vdW": 0.79, "HSE06-D3(BJ)": 0.7}, "log10_rate_constant_per_second": {"r²SCAN+rVV10": [8.7, 10.6, 11.8, 12.7], "rev-vdW-DF2": [12.6, "at once", "at once", "at once"], "optB88-vdW": [8.8, 10.7, 11.9, 12.7], "HSE06-D3(BJ)": [9.9, 11.6, 12.6, "at once"], "spread": [3.9, null, null, null]}}, "log10_rate_per_site_per_second": {"r²SCAN+rVV10": [-12.0, -6.0, -2.2, 0.3], "rev-vdW-DF2": [-4.9, -1.3, 1.1, 2.9], "optB88-vdW": [-8.2, -2.9, 0.4, 2.5], "HSE06-D3(BJ)": [-13.0, -6.9, -3.3, -0.9], "spread": [8.1, 5.6, 4.4, 3.8]}}]}, "run_times": ["r²SCAN+rVV10 relaxation in our DFT code, with the learned potential PET-MAD, given Zn for Co, choosing the steps, 2 runs (165 to 184 atoms): 767 to 839 s each on 16 vCPUs (AMD EPYC, Intel Xeon).", "r²SCAN+rVV10 single point in our DFT code, with a search for lower electronic states, 5 runs (165 to 184 atoms): 321 to 521 s each on 16 vCPUs (AMD EPYC).", "search for the step's paths with the learned potential PET-MAD and D3(BJ) (184 atoms): 3,463 s on 32 vCPUs (Intel Xeon).", "r²SCAN+rVV10 search for saddles and their ends in our DFT code, with the learned potential PET-MAD, given Zn for Co, choosing the steps (184 atoms): 12,604 s on 16 vCPUs (Intel Xeon).", "r²SCAN+rVV10 relaxation of a molecule in our DFT code, with the learned potential PET-MAD choosing the steps (19 atoms): 39 s on 8 vCPUs (AMD EPYC).", "r²SCAN+rVV10 single point of a molecule in our DFT code, with a search for lower electronic states (19 atoms): 51 s on 8 vCPUs (AMD EPYC).", "rev-vdW-DF2 single point of a molecule in our DFT code, with a search for lower electronic states (19 atoms): 23 s on 8 vCPUs (AMD EPYC).", "optB88-vdW single point of a molecule in our DFT code, with a search for lower electronic states (19 atoms): 26 s on 8 vCPUs (AMD EPYC).", "HSE06-D3(BJ) single point of a molecule in our DFT code, with a search for lower electronic states (19 atoms): 32 s on 8 vCPUs (AMD EPYC).", "rev-vdW-DF2 single point in our DFT code, with a search for lower electronic states (184 atoms): 196 s on 16 vCPUs (AMD EPYC).", "optB88-vdW single point in our DFT code, with a search for lower electronic states (184 atoms): 142 s on 16 vCPUs (AMD EPYC).", "HSE06-D3(BJ) single point in our DFT code, with a search for lower electronic states (184 atoms): 2,967 s on 16 vCPUs (Intel Xeon).", "rev-vdW-DF2 single points on 3 structures in our DFT code, with a search for lower electronic states (184 atoms): 620 s on 16 vCPUs (AMD EPYC).", "optB88-vdW single points on 3 structures in our DFT code, with a search for lower electronic states (184 atoms): 722 s on 16 vCPUs (AMD EPYC).", "HSE06-D3(BJ) single points on 3 structures in our DFT code, with a search for lower electronic states (184 atoms): 6,811 s on 16 vCPUs (AMD EPYC).", "r²SCAN+rVV10 force constants by finite differences in our DFT code, 7 runs (165 to 184 atoms): 1,109 to 5,697 s each on 16 vCPUs (AMD EPYC, Intel Xeon).", "r²SCAN+rVV10 force constants by finite differences in our DFT code (19 atoms): 538 s on 8 vCPUs (AMD EPYC)."]}